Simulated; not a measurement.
{"series": "Loss of Cl from MCl2(OH)2 as a radical, in the gas", "what_changes": "the central atom, M", "about": "These values are gathered from the members' own records, and the series may have further members that aren't given here. A pair of members is compared in the methods that have both. The methods disagree on it if two put it in opposite orders, each by more than any stated margin, and it's otherwise too close to tell if one is within that margin. Signs are counted likewise. A percentage is null where the mean size is within the margin. Agreement between methods doesn't show that they're right.", "quantities": [{"quantity": "the reaction's enthalpy at 298 K, in kJ/mol", "methods_and_checks": [{"for": ["TiCl2(OH)2", "ZrCl2(OH)2", "HfCl2(OH)2"], "about": "Single points, in Gaussian bases, on PBE0-D3(BJ) structures, with shared vibrational and spin–orbit terms. CCSD(T) is in a triple-zeta basis, with MP2's correction to quadruple zeta. A member may never have been made. The check that follows covers only the members that are marked as within it. On 30 measured transition metals' bond enthalpies (nearly all to F, Cl or methyl, and none of them to Zr or Hf), ωB97M-V is off by a mean of 18 kJ/mol (4.8%), and passes the marks that were set beforehand."}, {"for": ["SiCl2(OH)2", "GeCl2(OH)2", "SnCl2(OH)2"], "about": "Single points, in Gaussian bases, on PBE0-D3(BJ) structures, with shared vibrational and spin–orbit terms. CCSD(T) is in a triple-zeta basis, with MP2's correction to quadruple zeta. A member may never have been made. The check that follows covers only the members that are marked as within it. On 36 measured main-group bond enthalpies (nearly all to H, halogens or alkyls, and none of them to Ga or In), ωB97M-V is off by a mean of 10 kJ/mol (3.1%), and passes the marks that were set beforehand."}], "members": [{"member": "TiCl2(OH)2", "note": "It's within the check.", "ωB97M-V": 377.0, "PBE0-D3(BJ)": 390.6, "r²SCAN-D4": 423.5, "ωB97M(2)": 392.3, "CCSD(T)": 389.7}, {"member": "ZrCl2(OH)2", "ωB97M-V": 490.6, "PBE0-D3(BJ)": 486.4, "r²SCAN-D4": 492.4, "ωB97M(2)": 486.9, "CCSD(T)": 483.5}, {"member": "HfCl2(OH)2", "ωB97M-V": 513.9, "PBE0-D3(BJ)": 505.7, "r²SCAN-D4": 510.9, "ωB97M(2)": 509.1, "CCSD(T)": 509.3}, {"member": "SiCl2(OH)2", "note": "It's within the check.", "ωB97M-V": 487.4, "PBE0-D3(BJ)": 468.5, "r²SCAN-D4": 467.1, "ωB97M(2)": 481.4, "CCSD(T)": 476.8}, {"member": "GeCl2(OH)2", "note": "It's within the check.", "ωB97M-V": 386.3, "PBE0-D3(BJ)": 382.4, "r²SCAN-D4": 378.7, "ωB97M(2)": 391.9, "CCSD(T)": 391.1}, {"member": "SnCl2(OH)2", "note": "It's within the check.", "ωB97M-V": 358.9, "PBE0-D3(BJ)": 351.9, "r²SCAN-D4": 349.0, "ωB97M(2)": 361.0, "CCSD(T)": 357.3}], "agreement": {"margin": 4.0, "all methods": {"on_each_member's_sign": {"agree": 6, "disagree": 0}, "on_each_pair's_order": {"agree": 13, "disagree": 1, "too_close_to_tell": 1}}, "PBE0-D3(BJ) against ωB97M-V": {"on_each_member's_sign": {"agree": 6, "disagree": 0}, "on_each_pair's_order": {"agree": 13, "disagree": 1, "too_close_to_tell": 1}, "mean_difference": -4.77, "mean_absolute_difference_as_percent_of_the_mean_size": 2.1, "mean_absolute_difference_in_changes_between_members_as_percent_of_their_mean_size": 14.6}, "r²SCAN-D4 against ωB97M-V": {"on_each_member's_sign": {"agree": 6, "disagree": 0}, "on_each_pair's_order": {"agree": 13, "disagree": 1, "too_close_to_tell": 1}, "mean_difference": 1.25, "mean_absolute_difference_as_percent_of_the_mean_size": 3.4, "mean_absolute_difference_in_changes_between_members_as_percent_of_their_mean_size": 30.7}, "ωB97M(2) against ωB97M-V": {"on_each_member's_sign": {"agree": 6, "disagree": 0}, "on_each_pair's_order": {"agree": 13, "disagree": 0, "too_close_to_tell": 2}, "mean_difference": 1.42, "mean_absolute_difference_as_percent_of_the_mean_size": 1.4, "mean_absolute_difference_in_changes_between_members_as_percent_of_their_mean_size": 11.8}, "CCSD(T) against ωB97M-V": {"on_each_member's_sign": {"agree": 6, "disagree": 0}, "on_each_pair's_order": {"agree": 13, "disagree": 0, "too_close_to_tell": 2}, "mean_difference": -1.07, "mean_absolute_difference_as_percent_of_the_mean_size": 1.6, "mean_absolute_difference_in_changes_between_members_as_percent_of_their_mean_size": 12.8}}}, {"quantity": "the length of the bond that breaks, in Å", "methods_and_checks": ["Relaxed in PBE0-D3(BJ), in the DFT code. On 33 measured gas-phase bond lengths, PBE0-D3(BJ) is off by a mean of 0.009 Å (0.5%), and passes the marks that were set beforehand."], "members": [{"member": "TiCl2(OH)2", "PBE0-D3(BJ)": 2.2}, {"member": "ZrCl2(OH)2", "PBE0-D3(BJ)": 2.359}, {"member": "HfCl2(OH)2", "PBE0-D3(BJ)": 2.341}, {"member": "SiCl2(OH)2", "PBE0-D3(BJ)": 2.042}, {"member": "GeCl2(OH)2", "PBE0-D3(BJ)": 2.129}, {"member": "SnCl2(OH)2", "PBE0-D3(BJ)": 2.306}]}]}